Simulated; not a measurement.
{"formula": "ZnSe", "space_group": "R3m", "property": "orbital make-up of the electronic states", "method": {"name": "r²SCAN, with Löwdin's projections of the states", "program": "our DFT code", "known_error": "In our tests on 61 crystals, our DFT code and VASP agreed within 0.05 eV on a centre and 1 point on a share nine times in ten, but another choice of orbitals often changes a share by 10 to 60% of itself, and typically moves a centre by 0.1 eV, or by 0.3 for an early metal's d and 0.7 for a metal's p."}, "notes": ["Our DFT code projects the states on free atoms' orbitals, made orthogonal by Löwdin's method, and our own script averages over energy, so counts and shares are approximate.", "A shell's centre is the mean energy of the middle 80% of its filled states, over all its element's atoms, and its marks are the means around their 10% and 90% points. Its count includes its share of the bonds, so a formally empty shell has one too.", "In our tests against measurement (in arXiv:1505.05245 and arXiv:2007.11150), r²SCAN put the d states of Zn and Cd 1.6 to 3.2 eV too high.", "Energies are from the valence-band top, and states are counted down to −17 eV. A shell may have gaps between its marks, so its centre is a mean and needn't be a level. Weight in a distant band can pull a mark far out, and the centre too.", "The shares of the highest filled and the lowest empty state are means over any states that are degenerate with them. Those within 0.3 eV can differ, since a flatter band nearby can outweigh that state.", "These states are calculated without spin–orbit coupling, which would split Se 4p.", "The remaining notes are on the crystal's structure and ground state.", "The gap in r²SCAN is typically 20 to 30% too narrow, by our tests."], "caution": "Some of these results are doubtful; see the notes after them.", "values": {"filled_shells": {"Zn 3d": {"electrons_per_atom": 10.0, "centre_eV": -6.42, "lower_mark_eV": -6.6, "upper_mark_eV": -5.9}, "Se 4p": {"electrons_per_atom": 5.2, "centre_eV": -2.49, "lower_mark_eV": -5.5, "upper_mark_eV": -0.8}}, "shares_within_0.3_eV_of_the_valence_band_top_percent": {"Se 4p": 91, "Zn 3d": 7, "the rest": 2}, "shares_within_0.3_eV_of_the_conduction_band_bottom_percent": {"Se 4p": 7, "the rest": 93}, "shares_of_the_highest_filled_state_percent": {"Se 4p": 91, "Zn 3d": 7, "the rest": 1}, "shares_of_the_lowest_empty_state_percent": {"the rest": 100}}, "structure": {"cell": {"a": 4.003, "c": 39.346}, "sites": [["Zn", "3a", 0, 0, 0], ["Zn", "3a", 0, 0, 0.1668], ["Zn", "3a", 0, 0, 0.4166], ["Zn", "3a", 0, 0, 0.5835], ["Se", "3a", 0, 0, 0.0624], ["Se", "3a", 0, 0, 0.2293], ["Se", "3a", 0, 0, 0.4791], ["Se", "3a", 0, 0, 0.6459]], "relaxed_in": "r²SCAN", "starting_structure": "a calculated one from the Alexandria database"}, "ground_state": {"method": "r²SCAN", "program": "our DFT code", "energy_above_hull_meV_per_atom": 0, "magnetic_order": "none"}, "notes_on_the_results": {"notes": ["The rest of the states lies in shells that aren't named, such as most elements' outer s, or in no orbital, as between the atoms. At the conduction-band bottom it is so large that the named shells are a poor description. Most metals' empty p shells aren't projected on, so their neighbours' counts and shares take in part of that weight."]}, "run_times": {"this_property": ["Our DFT code, r²SCAN single point with density of states (8 atoms, 7×7×7 k-mesh, 16×16×16 k-mesh for the density of states): 38 s on 16 vCPUs (AMD EPYC)."]}}